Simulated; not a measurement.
{"property": "core-level binding energies and their shifts (XPS)", "surface": "bare RuAl(110)", "species": "SiI4 (silicon tetraiodide), adsorbed whole. 2 of its I are each bonded to 1 Al and 2 Ru of the surface; its Si is bonded to 1 Al of the surface.", "series": ["Core levels after adsorption of the compounds SiX4 on bare RuAl(110), changing the ligands", "Core levels after adsorption of the compounds MI4 on bare RuAl(110), changing the central atom M", "Core levels after adsorption of SiI4 on bare silicides and aluminides, changing the compound"], "slab": "The slab was cut from the bulk crystal, with 4 atomic layers. The lowest 2 are held at the bulk's places. Here its cell has 32 Ru, 32 Al, Si and 4 I in all, on 1.00 nm², which makes 1.00 of the added species per nm².", "definition": "A binding energy is the energy that takes one electron out of that atom's core shell, with the other electrons relaxed and the nuclei held, as in the main line of an X-ray photoelectron spectrum (XPS). It counts from the Fermi level. For a shift from a gas, the clean face's work function is added. A shift is this line less the other, so that a positive one is a higher binding energy. Its initial-state part is the change in the depth of the shell's Kohn–Sham level without a hole, and its final-state part is the rest, which is negative where the hole is better screened. Satellites, multiplets and vibrations are left out.", "method": "Plane-wave PAW DFT in VASP 6.6.1, in r²SCAN, RPBE and PBEsol, all on that one structure, with a cutoff of 450 eV, real-space projectors, Gaussian smearing of 0.15 eV, a Γ-centred 3×3 mesh, and the Coulomb kernel cut off across the vacuum. The PAW files are Ru, Al_GW, Si_GW and I. Each energy is the difference of two self-consistent total energies, with and without the hole (ΔSCF). The hole is spherical and has no spin, and the rest of the core is frozen. The runs have no spin. The electron goes to the Fermi level. Our own classical correction, for a charge and its mirror image with the calculated dipole, takes out the repulsion of the hole's periodic images. Charges are Bader's, from critic2, and count the hole's own. They're only a rough guide to a shift, since a hole makes its atom's basin swell, and the border between two atoms of one element moves easily. So a species' gain of Bader electrons overstates what the hole draws from the slab, most of all where its atom is bonded to the surface. A bond here is a distance within about 0.4 Å of the sum of two covalent radii.", "scale": "The calculation gives only differences, so each functional is made to match one measured line of each element, which no shift depends on: Si 2p3/2 at 107.1 eV in SiH4 gas (our estimate from the 107.3 eV that Ozaki et al., 2016 give for Si 2p, which we take for the doublet's centre); I 3d5/2 at 627.56 eV in HI gas (as given by Beach, 1985); Ru 3d5/2 at 280 eV from the Fermi level in ruthenium (as given by the X-Ray Data Booklet); Al 2p3/2 at 72.7 eV from the Fermi level in aluminium (as given by Preobrajenski et al., 2021).", "known_errors": "Our lab check was on faces of metals, clean and with atoms or small molecules. r²SCAN missed 19 measured shifts of the substrate's own top atoms by 0.07 eV on average, or 20% of their mean size (RPBE by 0.06 eV and PBEsol by 0.06 eV), and by 0.1 at most, and had the right sign in 15 of the 15 of 0.2 eV or more. It missed 34 binding energies by 0.20 eV on average, or 0.05% (RPBE by 0.26 eV and PBEsol by 0.27 eV), and by 0.7 at most. In a change of those from one species or surface to another it missed by 0.29 eV, or 23% of the changes' mean size. That met our own marks. It had no case like this one, with such a species on this sort of substrate, so these values' errors may be larger. The scale of Ru and Al is set in a metallic crystal, and carries over to other materials less well. On such scales r²SCAN's binding energies of gases were off from measurements by -0.1 to +0.1 eV for Sn, -1.2 to -0.3 eV for Ti, -1.1 to -0.3 eV for Cr, +0.3 to +0.4 eV for Fe and +0.2 to +0.9 eV for Co (at most 0.3%), and no other element was tested. A distance between such a line and another element's has that error too, and shifts between like compounds should be surer. On the molecules by which we chose the PAW files, r²SCAN's shifts differed on average from those of all-electron PySCF, whose whole core relaxes, by 0.18 eV for Si (7%; 6 molecules; 0.11 eV in the final-state part alone), 0.05 eV for I (1%; 3 molecules; 0.32 eV in the final-state part alone), 0.34 eV for Ru (5%; 3 molecules; 0.07 eV in the final-state part alone) and 0.15 eV for Al (6%; 6 molecules; 0.09 eV in the final-state part alone). In tests on Al, Cu or Ru, a line moved by 0.02 eV on average and 0.07 at most with the holes twice as far apart, at the same coverage (6 holes, in PBEsol); by 0.01 eV on average and 0.02 at most with a finer k-mesh (6 holes, in PBEsol); by 0.04 eV on average and 0.14 at most with a cutoff of 600 eV and exact projectors (6 holes, in r²SCAN). At the top of a tall species the holes' distance moved one by 0.11 eV. No thicker slab of a metal was tested. No shift of a surface species from a free molecule was checked against measurements, and such a one also has the error of the face's vacuum level. The lines are for this coverage, and include the field of the species in the other cells. In three PBEsol tests outside metals, a quarter of the coverage moved a line by 0.14 to 0.37 eV, or 14 to 27% of the species' change to the vacuum level. A line also depends on its structure: bonds 0.02 Å shorter moved one molecule's Hf 4f by 0.22 eV.", "substrate": {"about": "Its own lines are of a hole in a supercell of 128 atoms of the bulk crystal, at the slab's calculated lattice. The scales' crystals have lattices of their own, so even a pure metal's line can differ a little from the one that sets its scale.", "binding_energy_eV": {"Ru 3d5/2": {"r²SCAN": 278.67, "RPBE": 278.71, "PBEsol": 278.68}, "Al 2p3/2": {"r²SCAN": 71.62, "RPBE": 71.71, "PBEsol": 71.67}}, "clean_face's_work_function_eV": {"r²SCAN": 4.75, "RPBE": 4.58, "PBEsol": 4.8}, "work_function_with_the_species_in_r²SCAN_eV": 5.12}, "lines": [{"line": "Si 2p3/2", "atom": "Si1", "which_is": "Si in SiI4, bonded to 4 I, and to Al of the surface", "atoms_like_it_with_itself": 1, "bond_lengths_ang": {"I": [2.53, 2.53, 2.83, 2.83], "surface Al": [2.64]}, "height_over_the_clean_face's_outermost_heavy_atom_ang": 2.7, "binding_energy_eV": {"r²SCAN": 100.39, "RPBE": 100.4, "PBEsol": 100.5}, "shifts": [{"from": "free SiI4's Si bonded to 4 I", "eV": {"r²SCAN": -3.65, "RPBE": -3.53, "PBEsol": -3.41}, "initial-state_part_in_r²SCAN_eV": -1.45, "final-state_part_in_r²SCAN_eV": -2.2}], "in_r²SCAN": {"bader_charge_without_and_with_the_hole_e": [0.69, 0.08], "species'_gain_of_bader_electrons_with_the_hole": 0.84, "correction_for_the_hole's_images_already_included_eV": -0.01}}, {"line": "I 3d5/2", "atom": "I2", "which_is": "I in SiI4, bonded to Si, and to 2 Ru and Al of the surface", "atoms_like_it_with_itself": 2, "bond_lengths_ang": {"Si": [2.83], "surface Ru": [2.75, 2.75], "surface Al": [2.84]}, "height_over_the_clean_face's_outermost_heavy_atom_ang": 2.3, "binding_energy_eV": {"r²SCAN": 619.85, "RPBE": 619.9, "PBEsol": 619.91}, "shifts": [{"from": "free SiI4's I bonded to Si", "eV": {"r²SCAN": -1.92, "RPBE": -1.94, "PBEsol": -1.8}, "initial-state_part_in_r²SCAN_eV": 0.79, "final-state_part_in_r²SCAN_eV": -2.71}], "in_r²SCAN": {"bader_charge_without_and_with_the_hole_e": [-0.32, -0.04], "species'_gain_of_bader_electrons_with_the_hole": 0.75, "correction_for_the_hole's_images_already_included_eV": 0.0}}, {"line": "I 3d5/2", "atom": "I3", "which_is": "I in SiI4, bonded to Si", "atoms_like_it_with_itself": 2, "bond_lengths_ang": {"Si": [2.53]}, "height_over_the_clean_face's_outermost_heavy_atom_ang": 4.2, "doubt": "The hole draws much of an electron from the slab, although it lies over 4 Å above the surface. That state may be weak in a spectrum, whose main line would then lie higher.", "binding_energy_eV": {"r²SCAN": 619.03, "RPBE": 619.08, "PBEsol": 619.05}, "shifts": [{"from": "free SiI4's I bonded to Si", "eV": {"r²SCAN": -2.73, "RPBE": -2.76, "PBEsol": -2.66}, "initial-state_part_in_r²SCAN_eV": -0.66, "final-state_part_in_r²SCAN_eV": -2.07}], "in_r²SCAN": {"bader_charge_without_and_with_the_hole_e": [-0.48, 0.03], "species'_gain_of_bader_electrons_with_the_hole": 0.68, "correction_for_the_hole's_images_already_included_eV": -0.05}}, {"line": "Ru 3d5/2", "atom": "Ru4", "which_is": "surface Ru bonded to 6 Al and 4 Ru, and to I of the species", "atoms_like_it_with_itself": 4, "bond_lengths_ang": {"Al": [2.54, 2.59, 2.6, 2.62, 2.64, 2.64], "Ru": [2.94, 2.99, 3.01, 3.03], "species I": [2.75]}, "height_over_the_clean_face's_outermost_heavy_atom_ang": 0.1, "binding_energy_eV": {"r²SCAN": 278.64, "RPBE": 278.68, "PBEsol": 278.67}, "shifts": [{"from": "the substrate's own line", "eV": {"r²SCAN": -0.03, "RPBE": -0.03, "PBEsol": -0.01}, "initial-state_part_in_r²SCAN_eV": 0.1, "final-state_part_in_r²SCAN_eV": -0.13}], "in_r²SCAN": {"bader_charge_without_and_with_the_hole_e": [-1.59, -1.45], "correction_for_the_hole's_images_already_included_eV": 0.0}}, {"line": "Al 2p3/2", "atom": "Al5", "which_is": "surface Al bonded to 6 Ru and 4 Al, and to I of the species", "atoms_like_it_with_itself": 2, "bond_lengths_ang": {"Ru": [2.5, 2.5, 2.54, 2.54, 2.64, 2.64], "Al": [2.83, 2.94, 2.98, 2.98], "species I": [2.84]}, "height_over_the_clean_face's_outermost_heavy_atom_ang": -0.1, "binding_energy_eV": {"r²SCAN": 71.93, "RPBE": 72.01, "PBEsol": 71.99}, "shifts": [{"from": "the substrate's own line", "eV": {"r²SCAN": 0.31, "RPBE": 0.3, "PBEsol": 0.32}, "initial-state_part_in_r²SCAN_eV": 0.49, "final-state_part_in_r²SCAN_eV": -0.18}], "in_r²SCAN": {"bader_charge_without_and_with_the_hole_e": [1.85, 0.41], "correction_for_the_hole's_images_already_included_eV": 0.0}}, {"line": "Al 2p3/2", "atom": "Al6", "which_is": "surface Al bonded to 6 Ru and 4 Al, and to Si of the species", "atoms_like_it_with_itself": 1, "bond_lengths_ang": {"Ru": [2.58, 2.58, 2.62, 2.62, 2.62, 2.62], "Al": [2.93, 2.93, 2.98, 2.98], "species Si": [2.64]}, "height_over_the_clean_face's_outermost_heavy_atom_ang": 0.1, "binding_energy_eV": {"r²SCAN": 71.89, "RPBE": 72.0, "PBEsol": 71.98}, "shifts": [{"from": "the substrate's own line", "eV": {"r²SCAN": 0.27, "RPBE": 0.29, "PBEsol": 0.31}, "initial-state_part_in_r²SCAN_eV": 0.43, "final-state_part_in_r²SCAN_eV": -0.16}], "in_r²SCAN": {"bader_charge_without_and_with_the_hole_e": [1.77, 0.3], "correction_for_the_hole's_images_already_included_eV": 0.0}}], "agreement_of_the_functionals": {"shifts_whose_sign_they_agree_on": 5, "shifts_whose_sign_they_disagree_on": 0, "other_shifts_within_0.1_eV_of_zero_in_one_or_more": 1, "their_mean_span": "0.09 eV, or 6% of the shifts' mean size"}, "clean_face's_top_atoms'_binding_energies_in_r²SCAN_eV": ["Ru bonded to 6 Al and 4 Ru, 0.0 Å deep: 278.53", "Al bonded to 6 Ru and 4 Al, 0.0 Å deep: 71.71", "Al bonded to 8 Ru and 6 Al, 2.1 Å deep: 71.68", "Ru bonded to 8 Al and 6 Ru, 2.1 Å deep: 278.81"], "structure": {"about": "In Å, with z along the outward normal. The atoms with lines are numbered, and the rest of the species and the slab's nearest atoms follow.", "cell_ang": [[11.907, 0.0, 0.0], [-5.954, 8.42, 0.0], [0.0, 0.0, 21.0]], "atoms": ["Si1 0.00 0.00 0.00", "I2 0.00 -2.80 -0.41", "I3 2.03 0.00 1.51", "Ru4 1.50 2.16 -2.62", "Al5 0.00 4.33 -2.81", "Al6 0.00 0.01 -2.64", "I -2.02 0.00 1.52", "I 0.00 2.80 -0.41", "Ru 1.49 4.22 -4.82", "Ru -1.49 4.23 -4.82", "Ru 1.52 6.36 -2.73", "Ru -1.52 6.36 -2.73", "Al 2.97 4.22 -2.73", "Ru -1.48 0.01 -4.76", "Ru 1.48 0.01 -4.76", "Al 2.93 0.00 -2.68", "Al 0.00 2.11 -4.75", "Ru -1.50 -2.14 -2.62", "Ru -1.50 2.16 -2.63", "Ru 1.49 -2.15 -2.63", "Al 2.96 2.11 -4.81", "Al 0.00 6.33 -4.82", "Al -0.01 -4.32 -2.81", "Al -2.93 0.01 -2.68", "Ru 4.43 2.07 -2.73", "Al 0.00 -2.10 -4.75", "Al 2.97 -4.20 -2.73"]}, "run_times": ["the ground state of a slab in VASP, in PBEsol and then RPBE and then r²SCAN (69 atoms): 825 s on 16 vCPUs (Intel Xeon).", "a core hole of a slab in VASP, in PBEsol and then RPBE and then r²SCAN, 6 runs (69 atoms): 692 to 1,890 s each on 16 vCPUs (AMD EPYC, Intel Xeon)."]}